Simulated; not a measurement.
{"formula": "C9H24Ga2N2", "space_group": "P2/c", "property": "effective masses", "method": {"name": "r²SCAN+rVV10 without spin–orbit coupling or phonons, as the bare bands' conductivity masses, averaged over each edge's carriers at 300 K", "program": "The DFT code and BoltzTraP2 26.3.1"}, "notes": ["A carrier's mass is the harmonic mean over directions.", "The distance to the next band is the least at one k-point, among the states within 0.1 eV of the edge.", "Coordinates of k are in the reciprocal axes of the conventional cell.", "The remaining notes are on the crystal's structure and ground state.", "In a crystal of molecules, the gap in r²SCAN+rVV10 was typically 35 to 45% narrower than by G₀W₀ in our tests."], "caution": "Some of these results are doubtful; see the notes after them.", "structure": {"cell": {"a": 7.586, "b": 7.204, "c": 12.528, "beta": 114.56}, "sites": [["N", "4g", 0.1711, 0.1941, 0.2909], ["H", "4g", -0.0057, 0.0154, 0.6773], ["H", "4g", 0.1639, 0.3291, 0.8151], ["H", "4g", 0.1655, 0.2819, 0.6205], ["H", "4g", 0.1797, 0.0796, 0.5454], ["H", "4g", 0.1972, 0.2907, 0.9616], ["H", "4g", 0.2249, 0.2154, 0.1397], ["H", "4g", 0.2685, 0.4211, 0.2236], ["H", "4g", 0.3815, 0.3984, 0.9327], ["H", "4g", 0.3454, 0.003, 0.4188], ["H", "4g", 0.3795, 0.2338, 0.6027], ["H", "4g", 0.3655, -0.01, 0.2824], ["H", "4g", 0.4728, 0.1786, 0.3798], ["Ga", "4g", 0.1125, 0.3669, 0.4096], ["C", "2e", 0, 0.0728, 0.25], ["C", "4g", 0.1687, 0.3046, 0.1895], ["C", "4g", 0.2245, 0.3883, 0.9034], ["C", "4g", 0.2214, 0.2262, 0.5594], ["C", "4g", 0.3494, 0.0842, 0.3465]], "relaxed_in": "r²SCAN+rVV10", "starting_structure": "a measured one from the Crystallography Open Database"}, "values": {"electron_mass_mₑ": 0.72, "electron_masses_by_direction_mₑ": {"along b": 0.67, "at 16° from a": 0.69, "at 16° from the normal to the ab plane": 0.83}, "electron_density_of_states_mass_mₑ": 0.71, "effective_density_of_conduction_states_at_300_K_per_cm3": 1.5e+19, "conduction_bottom_at": "Γ", "distance_to_the_next_conduction_band_eV": 0.58, "hole_mass_mₑ": 10, "hole_masses_by_direction_mₑ": {"along b": 7.5, "at 11° from [101]": 12, "at 19° from [10−1]": 14}, "hole_density_of_states_mass_mₑ": 9.3, "effective_density_of_valence_states_at_300_K_per_cm3": 7.1e+20, "valence_top_at": "near k = (0.16, 0, 0.29)", "distance_to_the_next_valence_band_eV": 0.0}, "ground_state": {"method": "r²SCAN+rVV10", "program": "dft", "energy_above_hull_meV_per_atom": 160, "magnetic_order": "none"}, "notes_on_the_results": {"notes": ["The remaining notes are on the crystal's structure and ground state.", "Its volume ends 7% smaller than in the measured structure from which it began. The calculation leaves out thermal and zero-point expansion."], "on_the_method": {"known_error": "We have no test on crystals of molecules or on bands as narrow as its holes', whose masses depend strongly on the functional, and whose real carriers often hop as small polarons."}}, "run_times": {"this_property": ["r²SCAN+rVV10 single point with band energies, 7 runs (74 atoms, 18 k-points): from 7 s (bands at 1 k-point) to 37 s (bands at 320 k-points) on 16 vCPUs (AMD EPYC), summing to 2.5 min.", "BoltzTraP2, band interpolation and Boltzmann transport (74 atoms, 10 bands, 384 irreducible k-points): 13 s on 4 vCPUs (Intel Xeon).", "Together these used 41 vCPU-minutes."]}}